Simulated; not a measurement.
{"formula": "RuAsP", "space_group": "Pmn2_1", "property": "point defect", "of": {"defect": "O on P's site"}, "method": {"name": "HSE06 supercell at one k-point, with the atoms held where r²SCAN left them after a search in PBEsol, and corrected for its size", "program": "VASP 6.6.1, with our DFT code for the band gap and the permittivities, and pydefect 0.10.1 for the correction"}, "notes": ["Charges from +1 to −3 were calculated, in a supercell of 48 atoms whose images lie 10.0 Å apart. There, at one mean-value k-point, away from Γ, VASP relaxed 20 defect structures with PBEsol, and then, with r²SCAN, the best at each charge that the defect held. A relaxation stops, often at its first step in the second functional, once it is predicted to gain under 4 meV more in the first or 8 meV in the second, and that gain is counted. One that runs out of steps may have up to 50 meV left. The size correction (after Kumagai and Oba) uses a static permittivity of 28 to 34 by axis.", "Only the nearest neighbours are listed, so longer bonds may be left out."], "caution": "Some of these results are doubtful; see the notes after them.", "structure": {"cell": {"a": 2.946, "b": 6.063, "c": 5.273}, "sites": [["Ru", "2a", 0, 0.236, 0], ["As", "2a", 0, 0.6229, 0.1542], ["P", "2a", 0, 0.8838, 0.8204]], "relaxed_in": "r²SCAN", "starting_structure": "a calculated one from the Open Quantum Materials Database"}, "values": {"host_band_gap_eV": 1.0}, "ground_state": {"method": "r²SCAN", "program": "our DFT code", "energy_above_hull_meV_per_atom": 6, "magnetic_order": "none"}, "notes_on_the_results": {"notes": ["VASP then ran HSE06 on two of the defect's structures and on the perfect cell, with the atoms held. Those are the states that were stable in r²SCAN or might become so, and the hybrid hasn't tested any other charge. The valence-band top is the perfect cell's highest level, moved by r²SCAN's step from its k-point to the true top, and the gap of 1.0 eV is HSE06's by our DFT code.", "As the Fermi level rises through the gap, the defect's charge seems to go from +1 to −1. (+1/−1) isn't settled: at a charge of 0, not every starting structure settled in the search for a distortion that traps its electron. Whatever that state's energy, the charges +1 and −1 cross 0.85 eV above the valence-band top and 0.15 eV below the conduction-band bottom, so the donor level is at least that deep. The charge of −1 may not be stable at all, since the state at a charge of 0 may lie lower.", "Counting from the valence-band top, the study from r²SCAN's energies, in the same gap, has (+1/−1) unsettled at 0.91 eV. Not all of that study's levels are settled.", "At a charge of +1, it has 1 As at 2.07 Å and 2 Ru at 2.19 Å, where P had 3 Ru at 2.35 Å and 1 As at 2.37 Å (of which 1 Ru is now 2.66 Å away), and lies 0.3 Å off the site. At a charge of −1, it has 1 As at 1.88 Å and 1 Ru at 2.38 Å, where P had 3 Ru at 2.35 Å and 1 As at 2.37 Å (of which 2 Ru are now 2.61 Å away), and lies 0.3 Å off the site.", "Not every starting structure settled in the search for a distortion that traps an electron at a charge of +1, so a lower state at a charge of 0 may have been missed.", "The remaining notes are on the crystal's structure and ground state.", "In r²SCAN, a gap as narrow as this crystal's is often half the real one, or less."], "on_the_method": {"known_error": "Twenty donors' levels were 0.13 eV from measured ones on average, but the eight deeper than 0.1 eV were 0.3 off and the worst 1.2."}}, "run_times": {"this_property": ["Our DFT code, r²SCAN single point (6 atoms, 108 k-points): 7 s on 4 vCPUs (Intel Xeon).", "Our DFT code, HSE06 single point with band energies (6 atoms, 225 k-points, bands at 7 k-points): 1.9 min on 16 vCPUs (Intel Xeon).", "Our DFT code, r²SCAN single point with band energies (6 atoms, 250 k-points, bands at 4 k-points): 13 s on 4 vCPUs (Intel Xeon).", "Our DFT code, r²SCAN DFPT Γ-point phonons, permittivity and Born charges with their ground state (6 atoms, 240 k-points, further k-points of its own for the field's response): 24 s on 16 vCPUs (AMD EPYC).", "pydefect, finite-size charge corrections, 24 runs: 2 to 3 s each on 4 vCPUs (AMD EPYC), summing to 50 s.", "Its runs, timed or not, include those on the perfect crystal, and the semilocal search for the defect's structures."]}}